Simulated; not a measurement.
{"formula": "NaTl2PaBr8", "space_group": "P2/m", "property": "refractive index and optical absorption", "method": {"name": "r²SCAN+rVV10 by independent particles, moved to HSE06's gap, without excitons, local fields, phonons or spin–orbit coupling", "program": "dft", "known_error": "In our tests on 54 crystals with direct gaps over 1.2 eV, it missed the refractive index measured below the gap by 3% on average, while Abbe numbers were about a quarter too high, and absorption near the edge was often only half the measured."}, "notes": ["If p, d or f levels of Tl and Pa form a band edge, spin–orbit coupling mixes them, which can brighten a weak or forbidden transition, though not one that parity forbids. r²SCAN+rVV10 misplaces the f levels of Pa, so the transitions from or to them are unreliable.", "The onsets share the error of HSE06's gap. In our three tests on gaps that end in an empty f level, HSE06 without spin–orbit coupling lay 0 to 1.1 eV above the measured optical gap.", "In our tests on five halides of Tl or Pb, HSE06's gap with the coupling was 0.4 to 1.0 eV narrower than the measured one.", "Coordinates of k are in the reciprocal axes of the conventional cell.", "The remaining notes are on the crystal's structure and ground state.", "Few compounds of Pa have been made, so a missing competing phase is likelier than usual.", "Where empty 5f levels set the gap, that in r²SCAN+rVV10 can be far narrower than a hybrid functional's, and we haven't tested it against measurement.", "With spin–orbit coupling a gap in r²SCAN+rVV10 is usually too narrow, so it needn't be nearer the real one than the gap without."], "caution": "Some of these results are doubtful; see the notes after them.", "values": {"refractive_index_at_long_wavelengths": 1.98, "electronic_permittivity": 3.9, "refractive_index_at_589_nm": 2.15, "refractive_index_at_589_nm_by_polarisation": {"at 35° from a": 2.06, "along b": 2.12, "at 35° from c": 2.26}, "birefringence_at_long_wavelengths": 0.124, "birefringence_at_589_nm": 0.199, "abbe_number": null, "onset_of_direct_absorption_at_1_per_μm_eV": 2.29, "onset_above_band_gap_eV": 0.26, "onset_of_direct_absorption_at_10_per_μm_eV": 2.76, "direct_absorption_at_589_nm_per_μm": 0.22, "efficiency_of_an_ideal_solar_cell_0.5_μm_thick_by_direct_absorption_percent": 16.0}, "structure": {"cell": {"a": 6.587, "b": 8.733, "c": 7.693, "beta": 89.95}, "sites": [["Na", "1a", 0, 0, 0], ["Tl", "2l", 0.5, 0.2352, 0.5], ["Pa", "1b", 0, 0.5, 0], ["Br", "2m", 0.2467, 0, 0.3064], ["Br", "2n", 0.1904, 0.5, 0.3091], ["Br", "4o", 0.2525, 0.277, 0.88]], "relaxed_in": "r²SCAN+rVV10", "starting_structure": "a calculated one from the Alexandria database"}, "ground_state": {"method": "r²SCAN+rVV10", "program": "dft", "energy_above_hull_meV_per_atom": 67, "magnetic_order": "none"}, "notes_on_the_results": {"notes": ["Every transition is moved up by 1.01 eV, which makes the least direct gap 2.04 eV, as in HSE06. That is also its band gap, to within 0.02 eV.", "The transition across r²SCAN+rVV10's least direct gap, at the zone-boundary point k = (0.5, 0, 0), is forbidden or nearly so: its Kane energy 2|p|²/m is under 0.01 eV. No transition at that point up to 3.0 eV higher has a mean Kane energy of 1 eV.", "The polarisations' onsets lie close together: their spread, from where one reaches 1 per μm to where all do, is 0.05 eV.", "Up to 9 eV, the mean ε₂, smoothed by 0.1 eV, has peaks of 1.5 at 3.3 eV, 1.7 at 4.2 eV and 6.2 at 6.5 eV.", "Light of 589 nm lies above the direct gap, so the index there is the real part of a complex one, which we haven't tested and which can change fast with the wavelength. The mean index rises by 0.0397 from 656 to 486 nm, for an Abbe number of 29.0, which doesn't count, since the crystal absorbs at or near those wavelengths.", "Sunlight (AM1.5G) offers 13.9 mA/cm² above the band gap of 2.03 eV, of which a film 500 nm thick on a mirror, with no reflection at its front, absorbs 10.1. With only the radiative loss of a perfect absorber with that gap, a film's efficiency would be 16.0%.", "Spin–orbit coupling, which is left out, narrows the least direct gap by 0.16 eV, and may move the onsets by as much. The absorption at 589 nm could then be much stronger.", "The remaining notes are on the crystal's structure and ground state.", "The crystal's strongest bonds, judged by their lengths, formed layers before its relaxation, and now form a three-dimensional network.", "Started from a learned potential's guess instead, DFT relaxes the crystal into another form, with space group P2/m and 37.12 Å³ per atom, which is 5 meV per atom lower, and which the energy above the hull doesn't count."]}, "run_times": {"this_property": ["HSE06 single point with band energies (12 atoms, 36 k-points, bands at 7 k-points): 2.9 min on 32 vCPUs (Intel Xeon).", "r²SCAN+rVV10 single point with independent-particle optics (12 atoms, 48 k-points, 24-point k-mesh for the optics, 139 bands, k·p interpolation between the k-points): 1.9 min on 4 vCPUs (Intel Xeon).", "r²SCAN+rVV10 single point with independent-particle optics (12 atoms, 48 k-points, 1 k-point for the optics, 33 empty bands): 60 s on 4 vCPUs (Intel Xeon).", "Together these used 1.7 vCPU-hours."]}}